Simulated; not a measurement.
{"step": "(CH3)3CNH2* → (CH3)3CNH* + H*", "face": "TaSi₂(10-12)", "about": "Part of a network of reactions for the thermal atomic layer deposition of TaSi2 on itself. The slab was cut from the crystal at rev-vdW-DF2's lattice (a = 4.800, c = 6.586 Å), and is 7.6 Å thick, with its lowest 52% of atoms held and Si outermost. In rev-vdW-DF2 it had the lowest surface energy of 24 endings of 6 low-index faces that aren't polar, each in its smallest cell, at chemical potentials midway between those of the film's equilibria with its two neighbouring solids. In rev-vdW-DF2's tests of this slab with Cl, CO and an adatom, a finer k-mesh than the energies' moved an energy of adsorption by up to 0.009 eV (0.6%), a wider cell (where the site was the same) by 0.01 eV (0.7%), and more held layers by 0.06 eV (3.8%), where the percentages are of those energies' mean size.", "method": "Plane-wave PAW DFT in our DFT code. rev-vdW-DF2 made the structures and vibrations, from starts that learned potentials proposed, and r²SCAN+rVV10, optB88-vdW and RPBE are single points on those structures. optB88-vdW is close kin to rev-vdW-DF2, so their agreement shows little, and RPBE has no dispersion, so it binds large fragments too weakly. A star marks what is adsorbed. Each fragment is alone in its cell on a clean face, where a film that grows is crowded and rough. Energies are electronic, with no zero-point energy unless they say so. The slab is Ta27Si60, with its lowest 45 atoms held, in a cell of 1.53 nm² by 25 Å, with a dipole correction. Its k-mesh is 2×2 shifted for structures and 3×3 shifted for energies, which are extrapolated from a Gaussian smearing of 0.2 eV. Each energy had a search for lower electronic states. rev-vdW-DF2's also tested for a magnet, and the other methods have spin only where it found one. Wavenumbers are with the slab held still, so by the reduced mass the stretch of a bond to one of its atoms is too low, by up to about half where that atom is much the lighter. Reactants and products are each at their lowest found, and apart, from runs that aren't among those timed here. Free molecules and solids were relaxed in rev-vdW-DF2 too, in cells and meshes of their own, and each method has one cutoff for them and the slab. Atoms count as bonded within 1.22 times the sum of their covalent radii plus 0.1 Å, and hollows of different stacking aren't told apart.", "search": "The learned potential PET-MAD began 18 scans and 40 guesses with the bonds half made, and refined the lowest, which it also tried at 24 other places. Another learned potential climbed from 32 copies of the lowest tops. DFT tried 4 of the lowest paths, and a lower one may exist. Moves between sites and conformers are taken to be faster than the step. One calculator jumped between all these structures, which is the likely cause of any warning on its trajectory's energy.", "known_errors": ["Against 15 barriers of small molecules on Ru, Rh, Ir and NiAl, derived from measurements (three are those of functionals that match molecular beams, one of them RPBE), the mean absolute error was 0.41 eV (46% of the mean size) in rev-vdW-DF2, 0.50 (55%) in r²SCAN+rVV10, 0.35 (39%) in optB88-vdW and 0.16 (18%) in RPBE. On average rev-vdW-DF2 put the 7 from the gas 0.56 eV (77%) too low, the 5 splittings on the surface 0.29 eV (31%) too low and the 3 recombinations 0.28 eV (22%) too high. In rev-vdW-DF2, 29 differences between them of over 0.2 eV (0.87 on average) were 58% off, and 86% had the right sign. So rev-vdW-DF2 missed our pass mark (0.2 eV and 25%, with differences under 50% off and 85% right in sign). RPBE met it. Trends between faces are barely tested. No measured case had a halogen, a precursor or a large ligand, or was on Mo or a silicide.", "A random 162 steps were searched again on PET-MAD alone, about three times as hard and from another seed. In rev-vdW-DF2 its top was over 0.1 eV lower (about 14% of a typical barrier) in 24, and that much higher in 11. Only 10 of the lower ones were converged saddles that lead to the products, and those were at most 0.5 eV lower.", "As a test of the program alone, VASP made r²SCAN+rVV10 single points on the same structures for 1099 steps of smaller fragments without spin. Its barriers differed from our DFT code's by a mean 0.004 eV (0.6% of their mean size), and by at most 0.03."], "outcome": "The top is a saddle that was converged on DFT's forces, with a negative curvature along its mode. DFT relaxations from its two sides gave the structures before and after it. Those could stop at 0.05 eV/Å, so either may be a shelf and no true minimum.", "top_above_the_reactants_eV": {"rev-vdW-DF2": 0.96, "r²SCAN+rVV10": 0.98, "optB88-vdW": 0.97, "RPBE": 1.21, "range": "0.25 eV, 24% of their mean size (0.02 eV without RPBE)"}, "top_above_the_free_molecule_eV": {"rev-vdW-DF2": -0.2, "r²SCAN+rVV10": -0.28, "optB88-vdW": -0.23, "RPBE": 0.83, "range": "1.11 eV, 288% of their mean size (0.08 eV without RPBE)", "signs": "differ, but only by RPBE's"}, "reaction_energy_eV": {"rev-vdW-DF2": -0.69, "r²SCAN+rVV10": -0.8, "optB88-vdW": -0.68, "RPBE": -0.29, "range": "0.51 eV, 83% of their mean size (0.12 eV without RPBE)", "signs": "agree"}, "rates": {"about": "By transition-state theory, at kT/h over the highest in free energy of the top and the two sides, with no tunnelling, diffusion or count of equivalent paths. Where two fragments meet, a constant is per site, and is to be multiplied by both coverages. The adsorbate's atoms vibrate harmonically on a rigid slab, with imaginary modes and those under 50 cm⁻¹ raised to that, which understates the entropy of what is loosely bound.", "°C": [200, 300, 400], "forward": {"rev-vdW-DF2_zero_point_change_to_the_top_eV": -0.23, "rev-vdW-DF2_prefactor_over_the_top_at_300_°C_per_s": "4.5e+12", "log10_rate_constant_per_s": {"rev-vdW-DF2": [4.9, 6.3, 7.3], "r²SCAN+rVV10": [4.6, 6.1, 7.1], "optB88-vdW": [4.7, 6.2, 7.2], "RPBE": [2.2, 4.1, 5.4], "range": [2.7, 2.2, 1.9], "range_without_RPBE": [0.3, 0.2, 0.2]}}, "backward": {"rev-vdW-DF2_zero_point_change_to_the_top_eV": -0.08, "rev-vdW-DF2_prefactor_over_the_top_at_300_°C_per_s": "2.5e+13", "log10_rate_constant_per_s": {"rev-vdW-DF2": [-3.3, -0.3, 1.8], "r²SCAN+rVV10": [-4.8, -1.5, 0.7], "optB88-vdW": [-3.4, -0.4, 1.7], "RPBE": [-1.8, 0.9, 2.8], "range": [3.0, 2.4, 2.1], "range_without_RPBE": [1.5, 1.2, 1.1]}}, "from_the_gas": {"about": "Of an ideal gas that is trapped at every collision, and then either leaves or takes this step, on 15 sites a nm².", "collisions_per_site_and_s_at_10_Pa": [9400.0, 8600.0, 7900.0], "log10_chance_per_collision": {"rev-vdW-DF2": [-1.1, -1.5, -1.9], "r²SCAN+rVV10": [-0.4, -0.9, -1.3], "optB88-vdW": [-0.8, -1.3, -1.6], "RPBE": [-12.0, -10.6, -9.6], "range": [11.6, 9.7, 8.3], "range_without_RPBE": [0.7, 0.6, 0.6]}}}, "in_rev-vdW-DF2": {"apart": {"(CH3)3CNH2*": "N to 1 Si", "(CH3)3CNH*": "N to 1 Si and 1 Ta", "H*": "H to 1 Si and 1 Ta"}, "along_the_path": {"before": {"eV_against_the_top_on_the_structures_mesh": -0.88, "parting_N14–H15_Å": 1.04, "bonded": "N to 1 Si"}, "top": {"eV_against_the_top_on_the_structures_mesh": 0.0, "parting_N14–H15_Å": 1.52, "bonded": "N to 1 Si; H to 1 Si and 1 Ta"}, "after": {"eV_against_the_top_on_the_structures_mesh": -0.54, "parting_N14–H15_Å": 2.38, "bonded": "N to 1 Si; H to 1 Si and 1 Ta"}}, "at_the_top": {"bonds_to_the_slab_Å": {"N14–Si(s)": [1.83], "H15–Si(s)": [1.85], "H15–Ta(s)": [2.26]}, "own_bonds_Å": {"C1–C5": 1.53, "C5–C6": 1.53, "C5–C10": 1.53, "C5–N14": 1.5}, "bader_charge_e": -0.64, "bader_charges_e": {"C1": 0.01, "C5": 0.32, "C6": 0.02, "C10": 0.01, "N14": -1.31}, "work_function_eV": {"clean": 4.94, "with_it": 4.32}, "d_band_centre_of_the_bonded_atoms_when_clean_eV": 0.61, "largest_move_of_a_slab_atom_Å": 0.2, "wavenumbers_cm-1": "1164i 42 54 60 143 192 235 240 285 290 347 371 439 449 581 670 750 829 868 902 916 935 977 1008 1020 1166 1171 1209 1324 1349 1355 1382 1421 1423 1427 1445 1452 1458 2926 2929 2937 2995 2998 3002 3005 3016 3022 3263", "structure_Å": "C1 0.00 0.00 2.68; H2 0.36 0.77 1.98; H3 0.54 -0.93 2.47; H4 0.26 0.33 3.70; C5 -1.51 -0.19 2.58; C6 -1.99 -1.28 3.54; H7 -1.48 -2.23 3.34; H8 -3.08 -1.44 3.45; H9 -1.78 -0.98 4.58; C10 -2.24 1.13 2.83; H11 -1.90 1.91 2.14; H12 -2.04 1.48 3.86; H13 -3.33 1.02 2.72; N14 -1.85 -0.67 1.19; H15 -1.26 -1.98 0.70; H16 -2.86 -0.90 1.15; Si(s) -1.34 0.07 -0.40; Ta(s) -2.21 -2.60 -1.26; Si(s) 0.07 -3.07 0.02"}}, "notes": ["No barrier was sought between the gas and its adsorbed state."], "run_times": ["a search for a fragment's poses with the learned potential PET-MAD (103 atoms): 1,218 s on 16 vCPUs (Intel Xeon).", "a search for a step's saddles with the learned potential PET-MAD (103 atoms): 1,165 s on 16 vCPUs (AMD EPYC).", "rev-vdW-DF2 search for a saddle and its ends in our DFT code, with the learned potential PET-MAD choosing the steps, 2 runs (103 atoms): 2,000 to 4,407 s each on 16 vCPUs (Intel Xeon).", "rev-vdW-DF2 relaxation of a slab in our DFT code (87 atoms): 36 s on 16 vCPUs (AMD EPYC).", "rev-vdW-DF2 single point on a slab in our DFT code, with a search for lower electronic states, 3 runs (87 to 103 atoms): 24 to 328 s each on 16 vCPUs (AMD EPYC).", "r²SCAN+rVV10 single point on a slab in our DFT code, with a search for lower electronic states, 2 runs (87 to 103 atoms): 135 to 250 s each on 16 vCPUs (AMD EPYC).", "optB88-vdW single point on a slab in our DFT code, with a search for lower electronic states, 2 runs (87 to 103 atoms): 43 to 90 s each on 16 vCPUs (AMD EPYC).", "RPBE single point on a slab in our DFT code, with a search for lower electronic states, 2 runs (87 to 103 atoms): 48 to 54 s each on 16 vCPUs (AMD EPYC).", "searches for saddles and their ends with a learned potential, and not DFT (103 atoms): 13 s on one shared H100.", "rev-vdW-DF2 force constants of an adsorbate by finite differences in our DFT code, 3 runs (103 atoms): 554 to 816 s each on 16 vCPUs (AMD EPYC)."]}